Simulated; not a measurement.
{"formula": "Hf2Ti3Ge4", "space_group": "P2_1/c", "property": "orbital make-up of the electronic states", "method": {"name": "r²SCAN, with Löwdin's projections of the states", "program": "our DFT code", "known_error": "In our tests on 61 crystals, our DFT code and VASP agreed within 0.05 eV on a centre and 1 point on a share nine times in ten, but another choice of orbitals often changes a share by 10 to 60% of itself, and typically moves a centre by 0.1 eV, or by 0.3 for an early metal's d and 0.7 for a metal's p."}, "notes": ["Our DFT code projects the states on free atoms' orbitals, made orthogonal by Löwdin's method, and our own script averages over energy, so counts and shares are approximate.", "A shell's centre is the mean energy of the middle 80% of its filled states, over all its element's atoms, and its marks are the means around their 10% and 90% points. Its count includes its share of the bonds, so a formally empty shell has one too.", "Energies are from the Fermi level, and states are counted down to −17 eV. A shell may have gaps between its marks, so its centre is a mean and needn't be a level. Weight in a distant band can pull a mark far out, and the centre too.", "Densities of states are of both spins, and are converged to about 5%, except beside narrow peaks and in dips. Those at the Fermi level are averaged over about 0.1 eV, so beside a steep edge they take in its tail.", "The rest of the states lies in shells that aren't named, such as most elements' outer s, or in no orbital, as between the atoms. Most metals' empty p shells aren't projected on, so their neighbours' counts and shares take in part of that weight.", "These states are calculated without spin–orbit coupling, which would split Hf 5d."], "values": {"filled_shells": {"Hf 5d": {"electrons_per_atom": 3.2, "centre_eV": -2.36, "lower_mark_eV": -7.2, "upper_mark_eV": -0.4}, "Ti 3d": {"electrons_per_atom": 3.0, "centre_eV": -1.62, "lower_mark_eV": -5.1, "upper_mark_eV": -0.2}, "Ge 4s": {"electrons_per_atom": 1.3, "centre_eV": -9.24, "lower_mark_eV": -11.0, "upper_mark_eV": -6.1}, "Ge 4p": {"electrons_per_atom": 3.1, "centre_eV": -3.24, "lower_mark_eV": -6.2, "upper_mark_eV": -1.5}}, "states_at_the_fermi_level_per_eV_per_atom": 0.6, "mean_states_per_eV_per_atom_in_ranges_from_the_fermi_level": {"−1.5 to 0 eV": 0.63, "−0.3 to 0 eV": 0.7, "0 to 0.3 eV": 0.47, "0 to 1.5 eV": 0.45}, "shares_at_the_fermi_level_percent": {"Ti 3d": 62, "Hf 5d": 25, "Ge 4p": 7, "Ge 4s": 1, "the rest": 5}, "states_at_the_fermi_level_per_eV_per_atom_of_its_element": {"Hf 5d": 0.66, "Ti 3d": 1.12, "Ge 4s": 0.008, "Ge 4p": 0.097}}, "structure": {"cell": {"a": 6.906, "b": 6.895, "c": 6.746, "beta": 109.99}, "sites": [["Hf", "4e", 0.312, 0.1723, 0.4426], ["Ti", "2a", 0, 0, 0], ["Ti", "4e", 0.2499, 0.6745, 0.2556], ["Ge", "4e", 0.009, 0.1324, 0.6365], ["Ge", "4e", 0.4192, 0.5367, 0.652]], "relaxed_in": "r²SCAN", "starting_structure": "a calculated one from the Alexandria database"}, "ground_state": {"method": "r²SCAN", "program": "our DFT code", "energy_above_hull_meV_per_atom": 0, "magnetic_order": "none"}, "notes_on_the_results": {"notes": ["Within 1.5 eV of the Fermi level the density of states, per eV and atom and averaged over about 0.1 eV, is highest (0.81) at −0.45 eV. It stays above half of that from −1.23 to +0.28 eV. Within 1.5 eV of the Fermi level it is lowest (0.17) at +0.60 eV."]}, "run_times": {"this_property": ["Our DFT code, r²SCAN single point with density of states (18 atoms, 180 k-points, 1,100-point k-mesh for the density of states): 94 s on 16 vCPUs (AMD EPYC)."]}}